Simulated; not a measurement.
{"formula": "Ca2RhCu3Ge4", "space_group": "P-4m2", "property": "orbital make-up of the electronic states", "method": {"name": "r²SCAN, with Löwdin's projections of the states", "program": "our DFT code", "known_error": "In our tests on 61 crystals, our DFT code and VASP agreed within 0.05 eV on a centre and 1 point on a share nine times in ten, but another choice of orbitals often changes a share by 10 to 60% of itself, and typically moves a centre by 0.1 eV, or by 0.3 for an early metal's d and 0.7 for a metal's p."}, "notes": ["Our DFT code projects the states on free atoms' orbitals, made orthogonal by Löwdin's method, and our own script averages over energy, so counts and shares are approximate.", "A shell's centre is the mean energy of the middle 80% of its filled states, over all its element's atoms, and its marks are the means around their 10% and 90% points. Its count includes its share of the bonds, so a formally empty shell has one too.", "Energies are from the Fermi level, and states are counted down to −12 eV, or −17 for Ge 4s and Ge 4p. A shell may have gaps between its marks, so its centre is a mean and needn't be a level. Weight in a distant band can pull a mark far out, and the centre too.", "Densities of states are of both spins, and are converged to about 5%, except beside narrow peaks and in dips. Those at the Fermi level are averaged over about 0.1 eV, so beside a steep edge they take in its tail.", "The rest of the states lies in shells that aren't named, such as most elements' outer s, or in no orbital, as between the atoms. Most metals' empty p shells aren't projected on, so their neighbours' counts and shares take in part of that weight.", "The empty d shell of Ca is projected on for the shares, and not for the counts.", "The d shell of Ca is wide enough to take in part of the neighbours' states, so its weight at the Fermi level can be too high."], "values": {"filled_shells": {"Rh 4d": {"electrons_per_atom": 8.5, "centre_eV": -2.83, "lower_mark_eV": -4.8, "upper_mark_eV": -1.0}, "Cu 3d": {"electrons_per_atom": 9.7, "centre_eV": -3.61, "lower_mark_eV": -4.5, "upper_mark_eV": -2.5}, "Ge 4s": {"electrons_per_atom": 1.6, "centre_eV": -8.83, "lower_mark_eV": -11.0, "upper_mark_eV": -2.9}, "Ge 4p": {"electrons_per_atom": 3.3, "centre_eV": -3.28, "lower_mark_eV": -6.3, "upper_mark_eV": -0.7}}, "states_at_the_fermi_level_per_eV_per_atom": 0.43, "mean_states_per_eV_per_atom_in_ranges_from_the_fermi_level": {"−1.5 to 0 eV": 0.43, "−0.3 to 0 eV": 0.43, "0 to 0.3 eV": 0.46, "0 to 1.5 eV": 0.36}, "shares_at_the_fermi_level_percent": {"Ge 4p": 39, "Rh 4d": 21, "Ca 3d": 16, "Cu 3d": 9, "Ge 4s": 5, "the rest": 10}, "states_at_the_fermi_level_per_eV_per_atom_of_its_element": {"Ca 3d": 0.35, "Rh 4d": 0.9, "Cu 3d": 0.13, "Ge 4s": 0.058, "Ge 4p": 0.42}}, "structure": {"cell": {"a": 4.14, "c": 10.157}, "sites": [["Ca", "2g", 0, 0.5, 0.2511], ["Rh", "1a", 0, 0, 0], ["Cu", "1b", 0.5, 0.5, 0], ["Cu", "2g", 0, 0.5, 0.6338], ["Ge", "1c", 0.5, 0.5, 0.5], ["Ge", "1d", 0, 0, 0.5], ["Ge", "2g", 0, 0.5, 0.8709]], "relaxed_in": "r²SCAN", "starting_structure": "a calculated one from the Alexandria database"}, "ground_state": {"method": "r²SCAN", "program": "our DFT code", "energy_above_hull_meV_per_atom": 72, "magnetic_order": "none"}, "notes_on_the_results": {"notes": ["Within 1.5 eV of the Fermi level the density of states, per eV and atom and averaged over about 0.1 eV, is highest (0.57) at the lower end of that range. Within 1.5 eV of the Fermi level it is lowest (0.18) at the upper end of that range."]}, "run_times": {"this_property": ["Our DFT code, r²SCAN single point with density of states, 2 runs (10 atoms, 324 k-points, 1,792-point k-mesh for the density of states): 33 to 34 s each on 16 vCPUs (AMD EPYC).", "Of these, the runs added for the analysis of the shells (methods run: r²SCAN) used 9.1 vCPU-minutes.", "Of these, the runs added for the analysis of the Fermi level (methods run: r²SCAN) used 8.8 vCPU-minutes.", "A calculation may also rest on runs that weren't added for it."]}}